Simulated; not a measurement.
{"material": "amorphous SiO₂/largely crystalline HfO₂ with an oxide layer of 75% Mg and 25% W", "family": "dipole layers between amorphous silica and largely crystalline hafnia", "design": {"dopant": "Mg", "codopant": "W", "share": 25}, "added_cations_1e14_per_cm2": {"Mg": 5.44, "W": 1.81}, "method": "Learned potentials made this structure. NEP89 quenched the two films, and PET-MAD relaxed them, and then, with every mass set to 25 u, melted the middle of the stack at 5000 K, held it at 3200 K for 4.5 ps, cooled it to 1400 K in 9 ps and then to 100 K, and relaxed it. r²SCAN at 500 eV (PAW, Γ point, dipole correction) then relaxed it for up to 12 steps, towards 0.12 eV/Å. Atoms tagged 0 stayed where the potentials put them, and those tagged 2 moved as one body. The undoped stacks' and crystalline oxides' values were calculated beforehand in the DFT code, with the same PAW files. A threshold shift is the vacuum step of a blank, which is the same stack with a layer of HfO₂, less this stack's.", "check_against_measurements": "This method missed its check: for six elements, differences between mean shifts were 0.32 V off, where 0.25 was allowed and predicting no change gives 0.44. That supports a large change's direction, and not its size. The other quantities are unchecked. No measured shift was compared for W.", "limits": "There is no silicon channel, gate metal or fixed charge, and the layer was put at the interface by hand. The potentials have no explicit long-range electrostatics. PET-MAD's energies favour large dipoles more than r²SCAN's do, so it probably exaggerates differences between layers. The slab's free faces can set its gap. The melt's height is fixed by an assumed volume for each oxide, which the added thickness mostly repeats.", "note": "This is one small glass. Its step scatters from glass to glass by 0.6 to 1.2 V, depending on the layer, so only the mean of many is a prediction. A state's shares are as the DFT code divides it among the atoms, and another division would give other shares.", "zero_of_the_shifts": "The blank only adds HfO₂ to HfO₂, which should shift nothing, yet its vacuum step lies 0.26 ± 0.05 V from that of the stack with no layer, for an unknown cause. So the zero of these shifts is unsure by about that much, and those from the blank were mostly more negative than the measured ones. This layer's mean shift is negative from the blank and positive from the stack with no layer, so the calculation doesn't show which way it moves a threshold.", "threshold_shift_of_all_cells_V": {"mean": -0.252, "standard_error": 0.067, "cells": 127, "mean_from_the_stack_with_no_layer": 0.016}, "r2SCAN": {"vacuum_step_hafnia_less_silica_eV": -1.312, "slab_gap_eV": 3.309, "highest_filled_state_shares": {"O": 0.94, "Si": 0.04, "Hf": 0.01, "W": 0.0, "Mg": 0.01}, "lowest_empty_state_shares": {"O": 0.38, "Si": 0.01, "Hf": 0.09, "W": 0.52, "Mg": 0.0}, "threshold_shift_V": -0.332, "largest_force_left_eV_per_angstrom": 0.076, "dopants": {"Mg": {"effective_coordination_number": 4.14, "oxygen_bond_angstrom": 1.998, "share_of_its_oxygens_on_Si": 0.1, "share_of_its_oxygens_on_Hf": 0.81}, "W": {"effective_coordination_number": 5.01, "oxygen_bond_angstrom": 1.868, "share_of_its_oxygens_on_Si": 0.18, "share_of_its_oxygens_on_Hf": 0.64}}, "Si_O_Si_bridges": 46, "oxygens_on_one_Si": 4, "O_O_bonds": 0}, "structure_from_the_learned_potentials": {"cell_angstrom": [10.5, 10.5, 29.0], "elements": "O Si Si O O Si Si O O Si O O Si O O O O O Si O O O O O O O O O Si O O Si O O O Si Si O O O Si O O O Si O O Si O O Si Si Si O Si O O O O Si O O Si Si Si O Si Si O O O O O O Hf O Hf Hf O O O O Hf Hf O Hf O O O O O O Hf Hf O O Hf Hf O O Hf O O Hf Hf O O O O Hf Hf O O Hf O O Hf O O O O O Hf O O Hf O Hf O Hf O O O O Hf O O O Hf O O O O Hf O W Mg O O Mg Mg O O W O O O Mg Mg O O O Mg O", "tags": "01110100000101101000111101010101000000001111011110100011100101011101100111221122212122111222121122112212222111121121112212121211122222121122112111111111111111111111", "positions_angstrom": [[0.079, 10.281, 7.811], [9.97, 4.425, 12.407], [7.288, 5.535, 11.202], [0.786, 3.517, 9.915], [1.404, 2.57, 7.607], [6.893, 3.388, 9.178], [5.028, 10.358, 7.175], [2.867, 2.865, 5.497], [10.083, 4.404, 7.83], [9.795, 4.608, 6.219], [2.537, 8.238, 8.579], [7.086, 4.868, 9.617], [1.362, 2.436, 5.985], [9.073, 9.02, 11.94], [6.761, 1.524, 12.91], [9.0, 10.304, 5.652], [4.536, 8.055, 10.375], [5.268, 10.115, 8.754], [1.043, 3.939, 8.407], [8.203, 4.44, 5.868], [8.6, 9.256, 9.404], [5.774, 6.093, 11.705], [3.227, 1.331, 13.414], [0.626, 8.97, 10.272], [4.459, 1.349, 6.871], [0.918, 10.154, 12.69], [0.972, 0.906, 5.595], [4.124, 0.07, 11.135], [0.024, 10.211, 6.173], [7.107, 0.014, 16.511], [4.045, 9.175, 6.642], [6.228, 2.62, 11.828], [6.815, 3.069, 7.651], [0.403, 8.743, 5.652], [2.076, 5.134, 8.012], [9.358, 0.05, 8.863], [3.682, 5.298, 8.234], [0.218, 3.483, 5.458], [10.279, 6.094, 5.769], [7.656, 1.917, 5.532], [4.43, 6.548, 10.977], [0.758, 7.575, 12.506], [7.704, 7.1, 10.659], [4.606, 2.579, 11.658], [0.621, 7.326, 6.392], [4.091, 5.458, 9.784], [6.893, 4.037, 12.082], [5.112, 9.577, 10.311], [6.584, 9.524, 11.003], [2.228, 7.192, 6.181], [0.219, 9.007, 11.891], [4.264, 2.882, 6.343], [7.805, 0.562, 6.397], [8.265, 0.832, 7.942], [0.489, 2.167, 10.802], [6.712, 2.231, 10.224], [2.018, 1.687, 11.097], [6.435, 10.212, 6.393], [4.238, 3.925, 7.6], [1.573, 6.387, 11.785], [4.31, 6.599, 7.48], [1.319, 6.503, 10.184], [3.308, 7.849, 7.19], [3.453, 1.4, 11.827], [1.125, 7.818, 9.253], [10.003, 1.107, 10.002], [7.058, 3.302, 6.08], [7.963, 8.666, 10.795], [3.183, 6.467, 12.042], [5.545, 3.432, 5.463], [0.199, 7.421, 7.977], [10.146, 2.818, 12.084], [9.771, 7.196, 19.594], [1.888, 8.847, 17.577], [4.105, 3.718, 22.016], [0.223, 3.721, 23.49], [5.649, 9.163, 19.507], [8.57, 7.172, 17.722], [5.521, 5.473, 21.533], [2.991, 5.468, 21.728], [2.665, 0.217, 23.538], [7.399, 8.656, 18.752], [6.769, 1.967, 23.116], [5.677, 5.286, 19.409], [8.242, 5.468, 21.728], [6.77, 8.966, 23.116], [4.239, 0.192, 19.864], [1.965, 5.735, 17.421], [0.99, 4.979, 12.294], [7.914, 7.216, 23.54], [5.474, 3.721, 23.488], [5.518, 1.971, 21.531], [2.917, 0.269, 17.814], [1.52, 8.965, 23.118], [0.44, 3.645, 15.721], [9.535, 3.573, 19.922], [1.52, 5.467, 23.118], [4.106, 7.218, 22.017], [9.531, 0.194, 19.899], [3.278, 3.773, 15.867], [1.52, 1.967, 23.116], [0.224, 0.221, 23.489], [4.092, 2.003, 17.892], [9.357, 3.718, 22.016], [9.356, 7.219, 22.016], [0.223, 7.222, 23.492], [0.269, 1.972, 21.532], [1.932, 7.329, 19.634], [6.728, 0.509, 19.385], [10.374, 1.778, 16.085], [3.206, 7.236, 18.044], [2.992, 8.967, 21.728], [5.768, 2.101, 15.336], [2.97, 3.838, 17.848], [7.915, 0.216, 23.539], [9.888, 7.191, 15.937], [8.295, 10.491, 18.268], [4.26, 3.736, 19.914], [2.664, 7.215, 23.541], [2.991, 1.97, 21.727], [4.7, 7.266, 19.718], [8.242, 8.968, 21.728], [5.595, 8.698, 16.015], [2.666, 3.717, 23.542], [9.394, 5.186, 17.166], [9.355, 0.219, 22.015], [0.507, 0.068, 15.439], [5.377, 2.021, 19.437], [7.075, 7.551, 16.378], [4.105, 0.218, 22.015], [5.473, 0.222, 23.489], [0.271, 5.472, 21.534], [8.242, 1.969, 21.726], [5.473, 7.221, 23.492], [0.599, 8.871, 19.402], [0.27, 8.971, 21.532], [1.433, 6.008, 14.817], [9.73, 9.09, 17.754], [6.77, 5.467, 23.118], [5.52, 8.971, 21.533], [1.535, 0.227, 19.413], [6.618, 3.453, 18.888], [7.916, 3.717, 23.54], [0.366, 2.057, 19.381], [8.595, 1.583, 15.003], [6.904, 0.93, 14.742], [8.397, 4.076, 18.473], [9.325, 1.815, 17.801], [4.378, 5.402, 17.919], [3.806, 2.041, 15.187], [0.415, 8.826, 16.214], [6.052, 9.821, 14.361], [7.422, 5.879, 18.762], [10.418, 5.409, 15.484], [1.528, 3.736, 19.271], [9.503, 4.902, 13.97], [8.916, 5.211, 11.508], [2.027, 0.025, 14.192], [0.735, 5.608, 19.591], [3.233, 0.245, 15.855], [4.578, 9.165, 17.783], [4.072, 7.372, 15.963], [3.225, 5.664, 15.489], [1.476, 1.85, 17.475]]}, "structure_after_r2SCAN": {"cell_angstrom": [10.5, 10.5, 29.0], "elements": "O Si Si O O Si Si O O Si O O Si O O O O O Si O O O O O O O O O Si O O Si O O O Si Si O O O Si O O O Si O O Si O O Si Si Si O Si O O O O Si O O Si Si Si O Si Si O O O O O O Hf O Hf Hf O O O O Hf Hf O Hf O O O O O O Hf Hf O O Hf Hf O O Hf O O Hf Hf O O O O Hf Hf O O Hf O O Hf O O O O O Hf O O Hf O Hf O Hf O O O O Hf O O O Hf O O O O Hf O W Mg O O Mg Mg O O W O O O Mg Mg O O O Mg O", "tags": "01110100000101101000111101010101000000001111011110100011100101011101100111221122212122111222121122112212222111121121112212121211122222121122112111111111111111111111", "positions_angstrom": [[0.079, 10.281, 7.811], [9.924, 4.343, 12.456], [7.256, 5.482, 11.203], [0.787, 3.498, 9.909], [1.404, 2.57, 7.607], [6.829, 3.358, 9.178], [5.028, 10.358, 7.175], [2.867, 2.865, 5.497], [10.083, 4.404, 7.83], [9.795, 4.608, 6.219], [2.537, 8.238, 8.579], [7.074, 4.822, 9.624], [1.362, 2.436, 5.985], [9.032, 8.915, 11.914], [6.634, 1.334, 12.723], [9.0, 10.304, 5.652], [4.498, 8.013, 10.379], [5.268, 10.115, 8.754], [1.043, 3.939, 8.407], [8.203, 4.44, 5.868], [8.592, 9.245, 9.382], [5.763, 6.078, 11.734], [3.177, 1.061, 13.392], [0.588, 8.946, 10.238], [4.459, 1.349, 6.871], [0.808, 10.206, 12.573], [0.972, 0.906, 5.595], [4.095, 0.017, 11.088], [0.024, 10.211, 6.173], [6.692, -0.384, 16.242], [4.045, 9.175, 6.642], [6.107, 2.542, 11.774], [6.815, 3.069, 7.651], [0.403, 8.743, 5.652], [2.076, 5.134, 8.012], [9.358, 0.05, 8.863], [3.682, 5.298, 8.234], [0.218, 3.483, 5.458], [10.279, 6.094, 5.769], [7.656, 1.917, 5.532], [4.417, 6.509, 10.987], [0.808, 7.613, 12.514], [7.682, 7.035, 10.6], [4.482, 2.539, 11.703], [0.621, 7.326, 6.392], [4.098, 5.428, 9.785], [6.795, 3.945, 12.032], [5.095, 9.531, 10.288], [6.565, 9.448, 10.966], [2.228, 7.192, 6.181], [0.166, 8.988, 11.839], [4.264, 2.882, 6.343], [7.805, 0.562, 6.397], [8.265, 0.832, 7.942], [0.48, 2.14, 10.784], [6.534, 2.176, 10.162], [1.995, 1.64, 11.069], [6.435, 10.212, 6.393], [4.238, 3.925, 7.6], [1.545, 6.362, 11.79], [4.31, 6.599, 7.48], [1.323, 6.501, 10.188], [3.308, 7.849, 7.19], [3.394, 1.302, 11.825], [1.128, 7.803, 9.244], [9.98, 1.097, 9.988], [7.058, 3.302, 6.08], [7.94, 8.598, 10.74], [3.164, 6.394, 12.056], [5.545, 3.432, 5.463], [0.199, 7.421, 7.977], [10.125, 2.762, 12.049], [9.264, 6.773, 19.36], [1.527, 8.354, 17.268], [3.635, 3.201, 21.676], [-0.247, 3.204, 23.15], [5.279, 8.663, 19.2], [8.101, 6.754, 17.391], [5.051, 4.956, 21.193], [2.521, 4.951, 21.388], [2.195, -0.3, 23.199], [7.043, 8.203, 18.506], [6.299, 1.45, 22.776], [5.174, 4.797, 19.068], [7.772, 4.951, 21.388], [6.3, 8.449, 22.776], [3.79, -0.298, 19.481], [1.378, 5.215, 17.13], [0.915, 4.968, 12.256], [7.444, 6.699, 23.2], [5.004, 3.204, 23.148], [5.048, 1.454, 21.191], [2.571, -0.288, 17.59], [1.05, 8.448, 22.778], [0.21, 3.208, 15.772], [9.052, 3.009, 19.59], [1.05, 4.95, 22.779], [3.636, 6.701, 21.677], [9.093, -0.294, 19.587], [2.996, 3.317, 15.571], [1.05, 1.45, 22.776], [-0.246, -0.296, 23.15], [3.781, 1.502, 17.475], [8.887, 3.201, 21.676], [8.886, 6.702, 21.676], [-0.247, 6.705, 23.152], [-0.201, 1.454, 21.193], [1.464, 6.793, 19.271], [6.302, 0.018, 19.057], [10.173, 1.298, 15.76], [2.806, 6.75, 17.742], [2.522, 8.45, 21.388], [5.699, 1.814, 15.147], [2.47, 3.267, 17.509], [7.445, -0.301, 23.199], [9.557, 6.733, 15.717], [7.902, 10.025, 17.941], [3.786, 3.205, 19.547], [2.194, 6.698, 23.201], [2.521, 1.452, 21.387], [4.235, 6.75, 19.418], [7.772, 8.451, 21.388], [5.084, 8.398, 15.655], [2.196, 3.2, 23.202], [9.217, 4.87, 17.242], [8.885, -0.298, 21.675], [0.532, -0.375, 15.279], [4.98, 1.542, 19.087], [6.631, 7.274, 16.076], [3.635, -0.299, 21.675], [5.003, -0.295, 23.149], [-0.199, 4.955, 21.194], [7.772, 1.452, 21.386], [5.003, 6.704, 23.152], [0.146, 8.348, 19.094], [-0.2, 8.454, 21.192], [1.315, 5.718, 14.705], [9.336, 8.628, 17.414], [6.3, 4.95, 22.778], [5.05, 8.454, 21.193], [1.109, -0.304, 19.103], [6.195, 2.997, 18.594], [7.446, 3.2, 23.201], [-0.053, 1.54, 19.074], [8.464, 0.875, 14.7], [6.682, 0.534, 14.47], [7.947, 3.724, 18.216], [9.082, 1.217, 17.426], [3.847, 4.916, 17.59], [3.759, 1.565, 15.224], [0.084, 8.38, 15.888], [5.755, 9.514, 14.002], [6.871, 5.449, 18.35], [10.437, 5.065, 15.604], [1.057, 3.232, 18.966], [9.514, 4.541, 14.03], [8.842, 5.176, 11.618], [2.047, -0.387, 14.026], [0.146, 5.078, 19.156], [3.332, -0.446, 15.63], [4.174, 8.56, 17.551], [3.73, 6.923, 15.642], [3.166, 5.16, 15.06], [1.273, 1.353, 17.213]]}, "run_times": ["melt and quench of 2 cells with the learned potential PET-MAD, 64 runs (164 atoms): 1,999 to 5,488 s each on 4 vCPUs (AMD EPYC, Intel Xeon).", "r²SCAN relaxation, 128 runs (164 atoms): 104 to 896 s each on 16 vCPUs (AMD EPYC, Intel Xeon).", "HSE06 single point, 4 runs (164 atoms): 408 to 715 s each on 16 vCPUs (AMD EPYC, Intel Xeon)."]}